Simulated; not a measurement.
{"formula": "Ti2TaC3", "space_group": "Pnma", "property": "orbital make-up of the electronic states", "method": {"name": "r²SCAN, with Löwdin's projections of the states", "program": "our DFT code", "known_error": "In our tests on 61 crystals, our DFT code and VASP agreed within 0.05 eV on a centre and 1 point on a share nine times in ten, but another choice of orbitals often changes a share by 10 to 60% of itself, and typically moves a centre by 0.1 eV, or by 0.3 for an early metal's d and 0.7 for a metal's p."}, "notes": ["Our DFT code projects the states on free atoms' orbitals, made orthogonal by Löwdin's method, and our own script averages over energy, so counts and shares are approximate.", "A shell's centre is the mean energy of the middle 80% of its filled states, over all its element's atoms, and its marks are the means around their 10% and 90% points. Its count includes its share of the bonds, so a formally empty shell has one too.", "Energies are from the Fermi level, and states are counted down to −17 eV. A shell may have gaps between its marks, so its centre is a mean and needn't be a level. Weight in a distant band can pull a mark far out, and the centre too.", "Densities of states are of both spins, and are converged to about 5%, except beside narrow peaks and in dips. Those at the Fermi level are averaged over about 0.1 eV, so beside a steep edge they take in its tail.", "The rest of the states lies in shells that aren't named, such as most elements' outer s, or in no orbital, as between the atoms. Most metals' empty p shells aren't projected on, so their neighbours' counts and shares take in part of that weight.", "These states are calculated without spin–orbit coupling, which would split Ta 5d."], "structure": {"cell": {"a": 6.19, "b": 4.38, "c": 9.282}, "sites": [["Ti", "4c", 0.1238, 0.25, 0.0828], ["Ti", "4c", 0.1239, 0.25, 0.7515], ["Ta", "4c", 0.1274, 0.25, 0.4153], ["C", "4c", 0.3727, 0.25, 0.9157], ["C", "4c", 0.3757, 0.25, 0.2499], ["C", "4c", 0.3765, 0.25, 0.5839]], "relaxed_in": "r²SCAN", "starting_structure": "a calculated one from the Alexandria database"}, "values": {"filled_shells": {"Ti 3d": {"electrons_per_atom": 2.7, "centre_eV": -3.69, "lower_mark_eV": null, "upper_mark_eV": -1.4}, "Ta 5d": {"electrons_per_atom": 3.7, "centre_eV": null, "lower_mark_eV": null, "upper_mark_eV": -2.1}, "C 2p": {"electrons_per_atom": 3.4, "centre_eV": -3.92, "lower_mark_eV": -5.9, "upper_mark_eV": -1.8}}, "states_at_the_fermi_level_per_eV_per_atom": 0.25, "mean_states_per_eV_per_atom_in_ranges_from_the_fermi_level": {"−1.5 to 0 eV": 0.16, "−0.3 to 0 eV": 0.22, "0 to 0.3 eV": 0.29, "0 to 1.5 eV": 0.38}, "shares_at_the_fermi_level_percent": {"Ti 3d": 50, "C 2p": 27, "Ta 5d": 20, "the rest": 3}, "states_at_the_fermi_level_per_eV_per_atom_of_its_element": {"Ti 3d": 0.37, "Ta 5d": 0.3, "C 2p": 0.14}}, "ground_state": {"method": "r²SCAN", "program": "our DFT code", "energy_above_hull_meV_per_atom": 0, "magnetic_order": "none"}, "notes_on_the_results": {"notes": ["Part of Ta 5d lies far down, among the s bands, which pull its lower mark down to −11.2 eV, and can pull its centre too, which comes out at −4.97 eV, so neither is given as a value.", "Part of Ti 3d lies far down, among the s bands, which pull its lower mark down to −8.8 eV, so that isn't given as a value.", "Within 1.5 eV of the Fermi level the density of states, per eV and atom and averaged over about 0.1 eV, is highest (0.55) at the upper end of that range. Within 1.5 eV of the Fermi level it is lowest (0.12) at −0.95 eV."]}, "run_times": {"this_property": ["Our DFT code, r²SCAN single point with density of states (24 atoms, 192 k-points, 1,155-point k-mesh for the density of states): 40 s on 16 vCPUs (AMD EPYC)."]}}